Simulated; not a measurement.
{"formula": "Ca5TiN4F2", "space_group": "Amm2", "property": "effective masses", "method": {"name": "r²SCAN without spin–orbit coupling or phonons, as the bare bands' conductivity masses, averaged over each edge's carriers at 300 K", "program": "The DFT code and BoltzTraP2 26.3.1", "known_error": "We have no test on bands as narrow as its holes', whose masses depend strongly on the functional, and whose real carriers often hop as small polarons, while in our tests the electrons' masses of 12 semiconductors were 8% off HSE06's."}, "notes": ["A carrier's mass is the harmonic mean over directions.", "The distance to the next band is the least at one k-point, among the states within 0.1 eV of the edge.", "The remaining notes are on the crystal's structure and ground state.", "The gap in r²SCAN is typically 20 to 30% too narrow, by our tests."], "values": {"electron_mass_mₑ": 0.72, "electron_masses_by_direction_mₑ": {"along b": 0.62, "along a": 0.74, "along c": 0.83}, "electron_density_of_states_mass_mₑ": 0.7, "effective_density_of_conduction_states_at_300_K_per_cm3": 1.5e+19, "conduction_bottom_at": "Γ", "distance_to_the_next_conduction_band_eV": 1.26, "hole_mass_mₑ": 4.6, "hole_masses_by_direction_mₑ": {"along a": 3.0, "along c": 4.8, "along b": 8.7}, "hole_density_of_states_mass_mₑ": 10, "effective_density_of_valence_states_at_300_K_per_cm3": 8e+20, "valence_top_at": "Γ", "distance_to_the_next_valence_band_eV": 0.0}, "structure": {"cell": {"a": 6.901, "b": 9.492, "c": 5.704}, "sites": [["Ca", "2a", 0, 0, 0], ["Ca", "8f", 0.2797, 0.1834, 0.4859], ["Ti", "2b", 0.5, 0, 0.0089], ["N", "4c", 0.2716, 0, 0.2116], ["N", "4e", 0.5, 0.1626, 0.8038], ["F", "4d", 0, 0.1962, 0.7547]], "relaxed_in": "r²SCAN", "starting_structure": "a calculated one from the Alexandria database"}, "ground_state": {"method": "r²SCAN", "program": "dft", "energy_above_hull_meV_per_atom": 106, "magnetic_order": "none"}, "run_times": {"this_property": ["r²SCAN single point with band energies (12 atoms, 48 k-points, bands at 60 k-points): 18 s on 4 vCPUs (AMD EPYC).", "r²SCAN single point with band energies, 4 runs (12 atoms, 48 k-points): from 12 s (bands at 254 k-points) to 24 s (bands at 320 k-points) on 16 vCPUs (AMD EPYC), summing to 74 s.", "BoltzTraP2, band interpolation and Boltzmann transport (12 atoms, 4 bands, 565 irreducible k-points): 6 s on 4 vCPUs (AMD EPYC).", "Together these used 21 vCPU-minutes."]}}